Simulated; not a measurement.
{"subject": "Diffusion of one Fe adatom on monolayer 1T-SnS₂", "series": ["Adatoms on monolayer 1T-SnS₂, in which the adatom changes", "Fe adatoms on free-standing monolayers, in which the monolayer changes"], "substrate": "The cell has Sn₁₆S₃₂ and one adatom, in 14.62 × 14.62 Å at 60°, and is 18.4 Å high. The sheet is free-standing, with no atom held, and its unstrained r²SCAN+rVV10 lattice constant is 3.655 Å. The clean slab was relaxed in each semilocal method, also from one random shake, which found nothing lower by over 0.02 eV.", "method": {"r²SCAN+rVV10": "Plane-wave PAW in the DFT code, with a cutoff of 510 eV (the middle of a smooth one), 2 × 2 k-points centred on Γ, Gaussian smearing of 0.01 eV extrapolated to zero, and a dipole correction. Spin is collinear, with a free moment. Each site and saddle is converged to 0.03 eV/Å on DFT's own forces, and each saddle's DFT curvature along its path is negative or nearly zero, unless a doubt says otherwise. Forces had an SCF tolerance of 1e-6 eV an atom, which is looser than the default. Each energy had the default, and the program's search for lower electronic states.", "rev-vdW-DF2": "Converged in the same way at its own lattice constant (+0.8%), with a cutoff of 420 eV. Its points began at r²SCAN+rVV10's, and it had no search of its own for other sites or paths.", "PBEsol": "Converged in the same way at its own lattice constant (-0.3%), with a cutoff of 420 eV. Its points began at r²SCAN+rVV10's, and it had no search of its own for other sites or paths.", "HSE06+D3(BJ)": "Single points on r²SCAN+rVV10's structures, at 420 eV, with the search for lower electronic states. D3 has its published weights, under which its coefficients can jump along a path, so the barriers are HSE06's without it. Only each route's highest saddle was repeated.", "search": "The learned potential PET-OMat-S v1.0.0, corrected to this case's 44 r²SCAN+rVV10 points, proposed the structures. From 8 unlike places it found 3 sites and traced 3 paths between sites. Exchange with the surface's atoms isn't covered. Every energy here is DFT's, but which sites a saddle joins, and the stability of each point in other directions, rest on that corrected potential.", "left_out": "The energies have no zero-point or thermal part, and no spin–orbit coupling. The cell is neutral, and the surface has no defects but those named."}, "known_errors": ["Against 87 measured barriers on flat faces, mostly of metals, r²SCAN+rVV10's median error is 26% (0.08 eV), more often too high than too low, which misses our mark of 20%. Between cases that share an adatom or a substrate and differ by over 0.1 eV, it has the right order in 169 of 186 pairs, with a mean error of 47% of the mean difference. The measurements have errors too, and those of different laboratories sometimes differ severalfold. Only 9 of them aren't on metals (Ge(001), Si(001), TiO2(110), graphene), and there the median error is 31% (0.09 eV), or 26% in PBEsol.", "Against 26 measured adsorption energies of metal atoms, nearly all on metals, r²SCAN+rVV10's median error is 26% (0.53 eV; always guessing the measured median gives 15%), and it binds too strongly in 21. That misses our mark of 10%.", "A harder search from other starts, begun on another potential, was made for 10 random cases of this sort. It changed 1 of 8 barriers by over 0.03 eV (+0.03 eV), and 1 more had a value in only one of the searches. Rearranged structures are only met by chance, and it met one over 0.1 eV below the usual search's lowest in none of those cases. In one its lowest site was 0.4 eV (15%) higher.", "In 5 random cases on sheets, a wider cell changed barriers by a mean of 0.01 eV (2% of their mean size) and at most 0.02 eV, and adsorption energies by a mean of 0.03 eV (1% of their mean size) and at most 0.08 eV. In 1 case the larger cell gave no barrier."], "meanings": "An adsorption energy is from the clean slab and the free atom, and is negative where the atom binds. A barrier for hopping is the highest saddle on the lowest route that was found from the adatom's lowest site to a copy of it, less that site's energy. A structure counts as rearranged, and not as a site, if an atom of the slab has left its place, or if the adatom lies over 2 Å below where it would touch the slab from above (by covalent radii).", "doubts": ["Some of these results are doubtful; see the notes after them."], "energies_eV": {"barrier for hopping, in the easiest direction": {"r²SCAN+rVV10": 0.797, "rev-vdW-DF2": 0.964, "PBEsol": 1.043, "HSE06": 0.471}, "adsorption energy": {"r²SCAN+rVV10": -3.698, "rev-vdW-DF2": -4.153, "PBEsol": -4.683, "HSE06+D3(BJ)": -2.837}}, "agreement_between_methods": ["The barrier for hopping spans 0.572 eV among these 4 methods, or 70% of their mean size.", "The adsorption energy spans 1.846 eV among these 4 methods, or 48% of their mean size.", "They agree on the sign of each energy that more than one of them gives."], "rates_per_second": {"about": "At 25, 100, 250 and 400 °C, for crossing one copy of that saddle from the site that its barrier counts from, by transition-state theory with no tunnelling or recrossing. Every method takes r²SCAN+rVV10's prefactors, which treat the adatom alone, on a held slab, as a quantum harmonic oscillator. The prefactors haven't been checked against measurements, and an error of 0.1 eV in a barrier changes a rate 49-fold at 25 °C and 5.6-fold at 400 °C.", "hopping, in the easiest direction": {"prefactor": "6.8e12, 6.8e12, 6.7e12, 6.7e12 (from vibrations of 6.8, 6.8 and 7.0 THz at the site, and 5.4 and 8.9 THz across the saddle)", "r²SCAN+rVV10": "2.3e-1, 1.2e2, 1.4e5, 7.2e6", "rev-vdW-DF2": "3.5e-4, 6.5e-1, 3.5e3, 4.0e5", "PBEsol": "1.6e-5, 5.5e-2, 6.0e2, 1.0e5", "HSE06": "7.5e4, 2.9e6, 1.9e8, 2.0e9", "fastest_over_slowest": "4.7e9, 5.3e7, 3.2e5, 1.9e4"}}, "routes_in_r²SCAN+rVV10": {"barrier for hopping, in the easiest direction": "Routes of this height span the whole plane. On the corrected potential one of them has 1 move, of 3.7 Å, and advances by (-1.8, -3.2) Å."}, "sites_and_saddles_in_r²SCAN+rVV10": {"lowest site": {"nearest_neighbours_A": "3 S at 2.21, 1 Sn at 2.42", "height_over_the_clean_slab's_outermost_atom_A": 0.26, "most_displaced_atom_of_the_slab": "Sn, by 0.70 Å", "adatom's_Bader_charge_e": 0.67, "adatom's_Hirshfeld_moment_muB": 2.25, "cell's_moment_muB": 2.0, "highest_filled_and_lowest_empty_level_at_the_sampled_k_points_from_the_vacuum_eV": {"r²SCAN+rVV10": [-5.37, -5.08], "HSE06+D3(BJ)": [-5.85, -4.88]}, "atoms_around_the_adatom_A": "Fe 0.00 0.00 0.00; S 1.91 1.10 -0.22; S 0.00 -2.20 -0.22; S -1.91 1.10 -0.22; Sn 0.00 0.00 -2.42; S 0.00 2.27 -3.34; S -1.96 -1.13 -3.34; S 1.96 -1.13 -3.34; Sn -1.83 -3.20 -1.71; Sn -1.85 3.18 -1.71; Sn 1.85 3.18 -1.71; Sn -3.68 0.02 -1.71; Sn 3.68 0.02 -1.71; Sn 1.83 -3.20 -1.71"}, "saddle of the hop": {"energy_over_the_lowest_site_eV": 0.797, "place": "1.0 Å from the site above a chalcogen of the lower plane", "nearest_neighbours_A": "2 S at 2.18, 1 Sn at 2.55", "height_over_the_clean_slab's_outermost_atom_A": 0.52, "most_displaced_atom_of_the_slab": "S, by 0.42 Å", "adatom's_Bader_charge_e": 0.8, "adatom's_Hirshfeld_moment_muB": 2.97, "cell's_moment_muB": 3.0, "adatom's_rough_share_of_the_motion_along_the_path": 0.8, "atoms_around_the_adatom_A": "Fe 0.00 0.00 0.00; S 2.15 0.05 -0.30; S -2.15 0.05 -0.31; Sn 0.00 -1.23 -2.24; S 0.00 2.93 -0.46; S 0.00 -3.28 -0.53; Sn 1.86 2.03 -1.99; Sn -1.86 2.03 -1.99; S 0.00 1.01 -3.48"}, "other site 1": {"energy_over_the_lowest_site_eV": 0.764, "place": "0.6 Å from the site above a chalcogen of the lower plane", "nearest_neighbours_A": "2 S at 2.20, 1 S at 2.55, 1 Sn at 2.58", "height_over_the_clean_slab's_outermost_atom_A": 0.48, "most_displaced_atom_of_the_slab": "S, by 0.44 Å", "adatom's_Bader_charge_e": 0.82, "adatom's_Hirshfeld_moment_muB": 2.97, "cell's_moment_muB": 3.0, "atoms_around_the_adatom_A": "Fe 0.00 0.00 0.00; S 0.83 2.02 -0.25; S -1.33 -1.73 -0.25; S 2.18 -1.26 -0.40; Sn -1.36 0.78 -2.05; Sn 2.40 0.78 -1.98; Sn 0.53 -2.46 -1.98; S 0.56 -0.33 -3.43; S -3.16 1.82 -0.45"}, "other site 2": {"energy_over_the_lowest_site_eV": 1.069, "place": "the site above a chalcogen of the lower plane", "nearest_neighbours_A": "3 S at 2.30", "height_over_the_clean_slab's_outermost_atom_A": 1.16, "most_displaced_atom_of_the_slab": "Sn, by 0.13 Å", "adatom's_Bader_charge_e": 0.87, "adatom's_Hirshfeld_moment_muB": 2.99, "cell's_moment_muB": 3.5, "atoms_around_the_adatom_A": "Fe 0.00 0.00 0.00; S -1.72 -1.00 -1.15; S 0.00 1.99 -1.15; S 1.73 -1.00 -1.14; Sn -1.84 1.07 -2.76; Sn 0.00 -2.13 -2.76; Sn 1.85 1.06 -2.76"}}, "clean_surface": {"band_edges_on_a_Γ_centred_3x3_mesh_from_the_vacuum_eV": {"r²SCAN+rVV10": [-7.12, -5.16], "HSE06+D3(BJ)": [-7.41, -4.94]}, "the_same_at_the_k_points_of_the_adatom's_runs,_which_can_miss_the_edges": {"r²SCAN+rVV10": [-7.12, -5.16], "HSE06+D3(BJ)": [-7.41, -4.94]}}, "free_atom": {"moment_muB": {"r²SCAN+rVV10": 4.0, "rev-vdW-DF2": 4.0, "PBEsol": 4.0, "HSE06+D3(BJ)": 4.0}}, "notes_on_the_results": {"doubts": ["The search in r²SCAN+rVV10 ended with a site or path that DFT hadn't converged and that might change a barrier.", "In r²SCAN+rVV10 the saddle of the hop, other site 1 and other site 2 have partly filled or nearly touching levels, so the energy and moment there may depend on the cell and the k-mesh, and no polaron was sought.", "For the saddle of the hop, the program warned in HSE06+D3(BJ) of changed filling.", "For the saddle of the hop, the program warned in HSE06+D3(BJ) that the state's uneven filling of the k-points may be an artefact of exact exchange.", "In HSE06+D3(BJ) the saddle of the hop has partly filled or nearly touching levels, so the energy and moment there may depend on the cell and the k-mesh, and no polaron was sought.", "In HSE06+D3(BJ) the spin differs between a site and its saddle. The barrier assumes that it changes freely, and a crossing of the two states elsewhere on the path could lie higher."]}, "run_times": ["r²SCAN+rVV10 scan of a sheet's lattice constant in the DFT code (3 atoms): 14 s on 8 vCPUs (AMD EPYC).", "r²SCAN+rVV10 relaxation of a clean slab (48 atoms): 58 s on 16 vCPUs (AMD EPYC).", "search for sites and paths on the learned potential PET-OMat-S v1.0.0 (49 atoms): 102 s on 8 vCPUs (AMD EPYC).", "r²SCAN+rVV10 single points that steer the search in the DFT code, 5 runs (49 atoms): 11 to 20 s each on one H100.", "search for sites and paths on the learned potential PET-OMat-S v1.0.0, corrected to the DFT points so far, 6 runs (49 atoms): 118 to 178 s each on 8 vCPUs (AMD EPYC, Intel Xeon).", "r²SCAN+rVV10 points that settle a minimum, and its search for lower states, in the DFT code, 4 runs (49 atoms): 30 to 59 s each on one H100.", "r²SCAN+rVV10 points that settle a saddle, and its search for lower states, in the DFT code, 4 runs (49 atoms): 34 to 207 s each on one H100.", "r²SCAN+rVV10 single point of a clean slab, with the search for lower states, in the DFT code (48 atoms): 57 s on 16 vCPUs (AMD EPYC).", "r²SCAN+rVV10 states of a free atom in the DFT code (1 atoms): 74 s on 8 vCPUs (AMD EPYC).", "r²SCAN+rVV10 single point of a clean slab, for its band edges, in the DFT code (48 atoms): 8 s on one H200.", "r²SCAN+rVV10 single points for the adatom's vibrations in the DFT code, 2 runs (49 atoms): 20 to 31 s each on one H100.", "rev-vdW-DF2 scan of a sheet's lattice constant in the DFT code (3 atoms): 21 s on 8 vCPUs (AMD EPYC).", "rev-vdW-DF2 relaxation of a clean slab, 2 runs (48 atoms): 14 to 67 s each on 16 vCPUs (AMD EPYC).", "rev-vdW-DF2 single point of a clean slab, with the search for lower states, in the DFT code (48 atoms): 38 s on 16 vCPUs (AMD EPYC).", "rev-vdW-DF2 states of a free atom in the DFT code (1 atoms): 234 s on 8 vCPUs (AMD EPYC).", "rev-vdW-DF2 points that settle a minimum, and its search for lower states, in the DFT code (49 atoms): 35 s on one H100.", "rev-vdW-DF2 points that settle a saddle, and its search for lower states, in the DFT code (49 atoms): 52 s on one H100.", "PBEsol scan of a sheet's lattice constant in the DFT code (3 atoms): 15 s on 8 vCPUs (AMD EPYC).", "PBEsol relaxation of a clean slab, 2 runs (48 atoms): 8 to 37 s each on 16 vCPUs (AMD EPYC).", "PBEsol single point of a clean slab, with the search for lower states, in the DFT code (48 atoms): 32 s on 16 vCPUs (AMD EPYC).", "PBEsol states of a free atom in the DFT code (1 atoms): 20 s on 8 vCPUs (AMD EPYC).", "PBEsol points that settle a minimum, and its search for lower states, in the DFT code (49 atoms): 39 s on one H100.", "PBEsol points that settle a saddle, and its search for lower states, in the DFT code (49 atoms): 33 s on one H100.", "HSE06+D3(BJ) single point of a clean slab, with the search for lower states, in the DFT code (48 atoms): 22 s on one H200.", "HSE06+D3(BJ) states of a free atom in the DFT code (1 atoms): 105 s on 8 vCPUs (AMD EPYC 9755).", "HSE06+D3(BJ) single point of a clean slab, for its band edges, in the DFT code (48 atoms): 8 s on one H200.", "HSE06+D3(BJ) single points, with the search for lower states, in the DFT code (49 atoms): 66 s on one H100."]}